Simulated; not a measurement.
{"material": "amorphous Zn₆₂Hf₂₈Al₁₀ oxide", "family": "amorphous oxide semiconductors", "design": {"base": "Zn", "second": "Al", "second_percent": 10, "third": "Hf", "third_percent": 28, "fourth": null, "fourth_percent": 0}, "nominal_atomic_percent": {"Al": 4.29, "Hf": 12.02, "O": 57.08, "Zn": 26.61}, "method": "One cell of this glass, which learned potentials quenched from the melt and DFT then relaxed. One cell's values scatter about the glass's. Springs kept the hot anions from pairing. So fast a quench leaves more disorder than a real glass has, and the composition may really crystallise or unmix. VASP then calculated the cells in r²SCAN+rVV10 at one k-point, without spin. A cell counts as relaxed if no force is over 0.15 eV/Å. A learned potential proposes how the ions follow a strain or a field, and directions in which it slides are pinned. That can leave one cell's modulus a fifth too high. The moduli are Voigt's averages, an upper bound. Neighbours are counted within 1.32 times the cation's usual distance to its three nearest anions, and their means are over the cations. The mean bond length averages each kind of bond's median. The formation energy is from the elements' crystals and molecules, whose runs had their own cutoff and k-meshes, with no correction. The electrons' responses are plain r²SCAN's. The spectrum is of independent electrons on a finer mesh, with the empty bands raised by HSE06's shift. Tauc's line is fitted where α is 30,000 to 200,000 per cm, and no gap is given where it ends well below the cells' lowest transitions. The index is at 633 nm, from ε∞ in a finite field, with that spectrum's dispersion.", "check_against_measurements": {"summary": "Against measurements on dense films and bulk glasses of oxides and oxynitrides, this method's mean error, and its root-mean-square error in a change, were: density 1% low and 5% (45 cases); Young's modulus 18% low and 21% (29 cases); index 1% high and 3% (34 cases); dielectric constant κ 3% low and 37% (76 cases); Tauc gap 13% low and 23% (31 cases, and 1 with no value). Over amorphous materials of all sorts, they were 1% high and 2% for 50 bond lengths, and 1% high and 13% for 53 coordination numbers. No formation energy or thermal conductivity was compared.", "properties": {"density": {"bar": "met", "least_change_taken_as_resolved": "12%"}, "Young's modulus": {"bar": "missed, with an error in a change of 21% (23% among films), against a bar of 11% and 64% for predicting no change", "least_change_taken_as_resolved": "26%"}, "refractive index": {"bar": "missed, with an error in a change of 4.1% among films, against a bar of 3.5% and 19% for predicting no change", "least_change_taken_as_resolved": "7%"}, "dielectric constant κ": {"bar": "missed, with an error in a change of 37% (45% among films), against a bar of 15% and 90% for predicting no change", "least_change_taken_as_resolved": "57%"}, "mean bond length": {"bar": "missed, with an error in a change of 2.7% among films, against a bar of 2% and 22% for predicting no change", "least_change_taken_as_resolved": "4%"}, "mean coordination number": {"bar": "missed, with an error in a change of 13% (15% among films), against a bar of 10% and 69% for predicting no change", "least_change_taken_as_resolved": "17%"}}}, "atoms_in_the_cell": {"Al": 4, "Hf": 12, "O": 56, "Zn": 26}, "density_g_per_cm3": 6.867, "youngs_modulus_gpa": 109.479, "mean_coordination": 4.786, "mean_bond_length_angstrom": 2.011, "formation_energy_ev_per_atom": -2.497, "static_dielectric_constant": 15.167, "refractive_index": 2.002, "bulk_modulus_gpa": 117.996, "shear_modulus_gpa": 40.688, "electronic_dielectric_constant": 3.881, "hse06_gap_between_levels_at_gamma_ev": 3.833, "failures": [], "structure_from_the_learned_potential": {"cubic_cell_side_angstrom": 10.566, "positions_angstrom": {"Al": [[9.205, 6.505, 6.472], [6.563, 8.114, 5.816], [10.305, 1.437, 4.305], [3.251, 6.431, 2.03]], "Hf": [[7.835, 6.475, 3.603], [8.897, 1.745, 7.517], [2.277, 1.91, 10.001], [10.369, 8.762, 3.341], [6.775, 4.592, 6.38], [4.948, 8.857, 2.922], [6.944, 2.99, 3.25], [7.981, 8.567, 0.99], [6.733, 10.146, 8.38], [4.694, 0.649, 5.123], [3.311, 9.778, 7.963], [10.35, 9.94, 9.709]], "O": [[6.737, 4.201, 9.886], [10.177, 10.275, 4.684], [3.334, 4.849, 2.956], [5.568, 2.678, 1.848], [5.175, 3.94, 7.486], [2.917, 0.412, 0.655], [2.167, 3.346, 0.914], [2.324, 0.897, 8.204], [5.555, 9.217, 4.907], [1.659, 9.053, 9.387], [0.878, 5.971, 9.307], [7.877, 0.039, 6.798], [0.851, 7.615, 4.635], [0.355, 1.102, 10.531], [8.036, 2.05, 1.325], [8.242, 7.829, 5.233], [9.671, 4.589, 0.703], [6.602, 7.707, 2.671], [1.227, 1.753, 3.426], [5.053, 0.368, 7.224], [4.474, 2.067, 9.886], [9.964, 7.887, 7.3], [10.564, 2.049, 6.001], [0.029, 5.3, 6.585], [8.467, 5.322, 5.128], [2.293, 3.621, 8.657], [4.019, 5.464, 0.505], [9.839, 8.2, 0.171], [7.963, 5.78, 7.535], [3.679, 7.372, 3.66], [3.039, 5.339, 5.913], [5.929, 4.115, 4.55], [8.114, 9.799, 9.884], [3.954, 8.03, 1.26], [7.65, 4.822, 2.471], [8.815, 9.781, 2.384], [9.263, 7.173, 2.486], [10.171, 0.117, 7.931], [6.123, 9.922, 1.424], [3.927, 10.556, 3.349], [3.506, 2.212, 5.668], [1.663, 6.666, 1.334], [4.946, 6.525, 8.684], [7.946, 3.017, 6.333], [2.764, 7.956, 7.157], [0.453, 4.547, 3.86], [9.772, 2.971, 8.816], [7.005, 7.047, 0.025], [6.655, 8.355, 7.523], [5.805, 6.487, 5.666], [6.397, 1.212, 4.063], [4.854, 9.507, 9.357], [2.911, 10.159, 5.875], [7.164, 1.591, 8.784], [1.233, 9.396, 2.236], [9.03, 2.555, 3.727]], "Zn": [[2.237, 0.482, 2.462], [2.545, 8.405, 5.097], [9.54, 2.59, 0.148], [7.766, 5.187, 0.499], [4.112, 3.728, 1.473], [6.959, 6.818, 8.689], [9.474, 9.501, 6.378], [1.819, 1.308, 6.284], [7.426, 0.493, 2.436], [1.312, 5.79, 5.104], [4.396, 5.416, 4.473], [9.687, 4.142, 2.556], [4.934, 7.628, 10.254], [4.088, 6.543, 7.018], [5.002, 4.748, 9.455], [2.234, 5.057, 10.317], [5.313, 2.136, 8.126], [3.223, 3.681, 6.923], [0.377, 4.389, 8.292], [9.822, 3.856, 5.391], [1.829, 3.54, 2.942], [4.794, 0.329, 0.393], [2.061, 8.566, 0.693], [1.074, 7.457, 8.118], [6.604, 2.455, 0.055], [10.506, 6.382, 0.47]]}}, "structure_relaxed_by_dft": {"cubic_cell_side_angstrom": 10.542, "positions_angstrom": {"Al": [[9.248, 6.509, 6.415], [6.644, 8.172, 5.732], [10.272, 1.428, 4.28], [3.237, 6.428, 2.06]], "Hf": [[7.643, 6.403, 3.656], [8.87, 1.739, 7.492], [2.261, 1.919, 9.989], [10.254, 8.686, 3.379], [6.795, 4.602, 6.327], [4.909, 8.862, 2.898], [6.976, 2.96, 3.203], [7.93, 8.503, 1.033], [6.698, 10.095, 8.361], [4.69, 0.66, 5.095], [3.275, 9.774, 7.956], [10.274, 9.923, 9.722]], "O": [[6.749, 4.153, 9.847], [10.14, 10.255, 4.672], [3.373, 4.85, 2.979], [5.558, 2.627, 1.831], [5.202, 3.94, 7.434], [2.879, 0.389, 0.633], [2.197, 3.348, 0.93], [2.309, 0.931, 8.175], [5.549, 9.226, 4.87], [1.619, 9.062, 9.382], [0.88, 5.965, 9.322], [7.833, 0.034, 6.767], [0.802, 7.58, 4.68], [0.344, 1.107, 10.536], [8.01, 2.041, 1.343], [8.335, 7.881, 5.156], [9.669, 4.567, 0.714], [6.544, 7.701, 2.606], [1.241, 1.732, 3.444], [5.027, 0.366, 7.202], [4.457, 2.047, 9.84], [9.894, 7.886, 7.338], [10.53, 2.033, 5.984], [0.095, 5.309, 6.596], [8.564, 5.326, 5.087], [2.325, 3.648, 8.661], [4.047, 5.482, 0.519], [9.806, 8.171, 0.199], [7.971, 5.793, 7.462], [3.645, 7.378, 3.671], [3.091, 5.332, 5.905], [5.971, 4.126, 4.497], [8.072, 9.743, 9.863], [3.91, 8.022, 1.264], [7.641, 4.808, 2.443], [8.784, 9.767, 2.366], [9.127, 7.145, 2.5], [10.121, 0.126, 7.941], [6.084, 9.894, 1.403], [3.901, 0.021, 3.332], [3.494, 2.221, 5.629], [1.651, 6.61, 1.357], [4.964, 6.476, 8.654], [7.945, 3.026, 6.291], [2.689, 7.968, 7.154], [0.523, 4.515, 3.87], [9.736, 2.966, 8.796], [6.973, 7.008, 10.538], [6.604, 8.32, 7.449], [6.085, 6.505, 5.315], [6.399, 1.208, 4.061], [4.832, 9.454, 9.326], [2.904, 10.138, 5.864], [7.145, 1.56, 8.767], [1.183, 9.312, 2.282], [9.031, 2.572, 3.709]], "Zn": [[2.179, 0.436, 2.447], [2.495, 8.411, 5.072], [9.517, 2.591, 0.171], [7.757, 5.162, 0.486], [4.146, 3.74, 1.489], [6.987, 6.827, 8.638], [9.463, 9.492, 6.37], [1.806, 1.295, 6.239], [7.382, 0.472, 2.43], [1.356, 5.776, 5.088], [4.45, 5.475, 4.478], [9.692, 4.225, 2.591], [4.927, 7.552, 10.264], [3.832, 6.457, 7.216], [5.009, 4.695, 9.435], [2.225, 5.073, 10.349], [5.316, 2.132, 8.081], [3.235, 3.639, 6.914], [0.376, 4.387, 8.306], [9.857, 3.849, 5.392], [1.883, 3.498, 2.959], [4.765, 0.318, 0.367], [2.021, 8.549, 0.708], [1.015, 7.467, 8.154], [6.582, 2.4, 0.039], [10.456, 6.37, 0.516]]}}, "run_times": ["melt and quench on the learned potential PET-MAD-S 1.6 (with VASP's single points, to correct its pressure), 6 runs (98 to 100 atoms): 2,955 to 4,076 s each on 16 vCPUs (AMD EPYC, Intel Xeon).", "r²SCAN+rVV10 relaxation in VASP, 6 runs (98 to 100 atoms): 549 to 4,928 s each on 16 vCPUs (AMD EPYC, Intel Xeon).", "r²SCAN response to a field in VASP, 4 runs (98 to 100 atoms): 1,036 to 2,517 s each on 16 vCPUs (AMD EPYC, Intel Xeon).", "r²SCAN+rVV10 force constants in VASP, 4 runs (98 to 100 atoms): 996 to 1,761 s each on 16 vCPUs (AMD EPYC).", "r²SCAN+rVV10 elastic constants in VASP, 6 runs (98 to 100 atoms): 1,980 to 3,574 s each on 16 vCPUs (AMD EPYC, Intel Xeon).", "HSE06 levels in VASP, 4 runs (98 to 100 atoms): 208 to 374 s each on 16 vCPUs (AMD EPYC, Intel Xeon).", "r²SCAN optical spectrum in VASP, 4 runs (98 to 100 atoms): 1,420 to 2,679 s each on 16 vCPUs (AMD EPYC)."]}